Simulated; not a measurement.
{"series": "elimination from an adsorbed fragment, as the site changes (reaction: BH₂* + H* → BH* + H₂(g); crystal: Si; face: (001)-2×1; cover of the other sites: H)", "what_changes": "the site", "about": "These values are gathered from the members' own records, and the series may have further members that aren't given here. A pair of members is compared in the methods that have both. The methods disagree on it if two put it in opposite orders, each by more than any stated margin, and it's otherwise too close to tell if one is within that margin. Signs are counted likewise. A percentage is null where the mean size is within the margin. Agreement between methods doesn't show that they're right.", "quantities": [{"quantity": "the reaction energy, in eV", "methods_and_checks": ["Plane-wave PAW DFT on slabs in the DFT code, with no zero-point terms. A learned potential proposed the structures, r²SCAN+rVV10 converged them, and any other method is a single point on those. This sort of step hasn't been checked against measurements. Where 17 of our saddles' energies from the gas were set against experiments, mostly for small molecules on silicon and metals, r²SCAN+rVV10 was off by 0.38 eV on average (70% of their mean size), and too low in 16. On the same structures the error was 0.30 eV (55%) in rev-vdW-DF2, 0.28 eV (51%) in RPBE. RPBE has no dispersion term, so can put a state that dispersion binds, as it does a large adsorbed molecule, far too high. The methods' agreement is therefore also counted without it."], "members": [{"member": "at neighbouring atoms of two dimers in one row (Si–BH₂ and Si–H)", "r²SCAN+rVV10": 1.07, "HSE06-D3(BJ)": 1.19, "rev-vdW-DF2": 0.96, "RPBE": 0.8, "ωB97M-V": 1.32}, {"member": "at the two atoms of one dimer (Si–BH₂ and Si–H)", "note": "Its own record lists a doubt.", "r²SCAN+rVV10": 1.58, "HSE06-D3(BJ)": 1.7, "rev-vdW-DF2": 1.43, "RPBE": 1.3, "ωB97M-V": 1.77}], "agreement": {"margin": 0.03, "all methods but RPBE": {"on_each_member's_sign": {"agree": 2, "disagree": 0}, "on_each_pair's_order": {"agree": 1, "disagree": 0}}, "all methods": {"on_each_member's_sign": {"agree": 2, "disagree": 0}, "on_each_pair's_order": {"agree": 1, "disagree": 0}}, "HSE06-D3(BJ) against r²SCAN+rVV10": {"on_each_member's_sign": {"agree": 2, "disagree": 0}, "on_each_pair's_order": {"agree": 1, "disagree": 0}, "mean_difference": 0.12, "mean_absolute_difference_as_percent_of_the_mean_size": 9.1, "mean_absolute_difference_in_changes_between_members_as_percent_of_their_mean_size": 0.0}, "rev-vdW-DF2 against r²SCAN+rVV10": {"on_each_member's_sign": {"agree": 2, "disagree": 0}, "on_each_pair's_order": {"agree": 1, "disagree": 0}, "mean_difference": -0.13, "mean_absolute_difference_as_percent_of_the_mean_size": 9.8, "mean_absolute_difference_in_changes_between_members_as_percent_of_their_mean_size": 7.8}, "ωB97M-V against r²SCAN+rVV10": {"on_each_member's_sign": {"agree": 2, "disagree": 0}, "on_each_pair's_order": {"agree": 1, "disagree": 0}, "mean_difference": 0.22, "mean_absolute_difference_as_percent_of_the_mean_size": 16.6, "mean_absolute_difference_in_changes_between_members_as_percent_of_their_mean_size": 11.8}, "RPBE against r²SCAN+rVV10": {"on_each_member's_sign": {"agree": 2, "disagree": 0}, "on_each_pair's_order": {"agree": 1, "disagree": 0}, "mean_difference": -0.275, "mean_absolute_difference_as_percent_of_the_mean_size": 20.8, "mean_absolute_difference_in_changes_between_members_as_percent_of_their_mean_size": 2.0}}}]}